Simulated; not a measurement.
{"formula": "Fe2Co", "space_group": "Cmmm", "property": "electric field gradients and quadrupole couplings", "method": {"name": "r²SCAN", "program": "dft", "known_error": "In our tests on 74 crystals, none a known magnet or with a U, 83 quadrupole couplings lay typically 10% from the measured ones, but small ones can be far off, and in four salts with nearly degenerate d orbitals Fe's Mössbauer splittings were mostly 1.6 to 3 times too large."}, "notes": ["The gradients are for atoms at rest. Vzz is the tensor's principal value of largest size. A coupling is the size of eQVzz/h, for the isotope's tabulated quadrupole moment Q (Stone, IAEA, INDC(NDS)-0833, 2021). A site's number counts its element's sites in the structure's order.", "The gradients are those of the magnetic state, whose order, uneven filling of the orbitals or slight distortion can give a site a gradient or an asymmetry that the structure's symmetry forbids. Where it makes a site's atoms differ, the largest is given. An NQR line leaves out the hyperfine field of that order, which would split it.", "The remaining notes are on the crystal's structure and ground state.", "r²SCAN puts the magnetic metals Cr, Fe and Co too low in energy beside many of their compounds, so one that has been made can seem unstable, most of all where that element is among its competing phases.", "r²SCAN can give a metal moments that are too large, or that the real one lacks, and can choose the wrong order."], "caution": "Some of these results are doubtful; see the notes after them.", "values": {"sites": {"Fe1": {"Vzz_1e21_V_per_m2": 2.25, "asymmetry": 0.78}, "Fe2": {"Vzz_1e21_V_per_m2": -0.7, "asymmetry": 0.35}, "Fe3": {"Vzz_1e21_V_per_m2": -1.17, "asymmetry": 0.95}, "Co": {"Vzz_1e21_V_per_m2": 0.4, "asymmetry": 0.09, "Vzz_axis": "along c", "isotope": "59Co", "quadrupole_coupling_size_MHz": 4.08, "highest_NQR_line_MHz": 0.874}}}, "structure": {"cell": {"a": 4.018, "b": 12.074, "c": 2.824}, "sites": [["Fe", "2a", 0, 0, 0], ["Fe", "2c", 0.5, 0, 0.5], ["Fe", "4i", 0, 0.3323, 0], ["Co", "4j", 0, 0.1669, 0.5]], "relaxed_in": "r²SCAN", "starting_structure": "a calculated one from the Alexandria database"}, "ground_state": {"method": "r²SCAN", "program": "dft", "energy_above_hull_meV_per_atom": 2, "magnetic_order": "ferromagnetic"}, "notes_on_the_results": {"notes": ["By Löwdin's projections, Co's d orbitals hold 7.78 electrons, and dxy + dx²−y² − (dxz + dyz)/2 − dz² is 0.00, with z along the axis of Vzz. These counts move charge from anions to cations, so they compare only between sites with like neighbours, and to about 0.03 electron. A positive imbalance makes Vzz more positive, but uneven p orbitals, which aren't counted, often outweigh it.", "At Fe1, Fe2 and Fe3, a coarser mesh of k-points may change the gradient by up to a quarter, or by 0.04 × 10²¹ V/m² where it is small.", "Where the asymmetry is near 1, Vzz's sign and axis say little."]}, "run_times": {"this_property": ["r²SCAN single point with electric field gradients, 2 runs (6 atoms, spin-polarised): 40 s (2,688 k-points) and 77 s (5,700 k-points) on 16 vCPUs (AMD EPYC).", "r²SCAN single point (6 atoms, 1,152 k-points, spin-polarised): 93 s on 4 vCPUs (AMD EPYC).", "Together these used 37 vCPU-minutes."]}}